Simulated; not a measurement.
{"formula": "LaY3Al8", "space_group": "R3m", "property": "relaxed structure and formation energy", "method": {"name": "r²SCAN", "program": "dft", "known_error": "On alloys and other crystals with few anions or none in our tests, it missed measured formation enthalpies by 0.05 eV per atom and volumes by 1.5% on average. Its competing phases and elements may have used any of our builds. Put on one zero, their energies agreed within 0.13 meV per atom in nine of ten, but about one magnetic run in fifty ended in another state."}, "notes": ["A learned potential took the relaxation's first steps, and DFT finished it. No distortion of lower symmetry was looked for, except any that an order of spins or orbitals brings, so the crystal may be unstable against one.", "The hull is built from a list of measured and predicted phases of these elements, in the same method. Most of those were relaxed by a learned potential and then loosely by DFT, which in a few left the potential's cell as it was.", "In our tests the cohesive energies of 22 transition metals missed by 0.4 eV per atom on average, and a compound carries its elements' errors in proportion.", "The states at the Fermi level are averaged over about 0.1 eV.", "A label such as Y1 counts that element's sites, in the structure's order.", "The formation energy is relative to double hcp La, hcp Y (ferromagnetic in r²SCAN, unlike the real metal; the moments lower that metal by about 40 meV per Y atom) and fcc Al.", "Our list of phases has no other structure of this formula, so none was compared."], "values": {"formation_energy_eV_per_atom": -0.556, "energy_above_hull_meV_per_atom": 15, "cohesive_energy_eV_per_atom": 4.31, "band_gap_eV": 0.0, "states_at_fermi_level_per_eV_per_atom": 0.67, "unenhanced_sommerfeld_coefficient_mJ_per_K2_per_mol_of_atoms": 1.59, "density_g_per_cm3": 4.14, "volume_Å3_per_atom": 20.78, "magnetic_order": "none", "dimensions_of_bonding": 3, "is_polar": true, "nearest_neighbours_Å": {"Al–Al": 2.77, "Y–Al": 3.25, "La–Al": 3.29}, "neighbours": {"La": "12 Al (3 at 3.29, 6 at 3.31 and 3 at 3.33 Å) and 4 Y (3 at 3.43 and 1 at 3.44 Å)", "Y1": "12 Al (3 at 3.25, 6 at 3.26 and 3 at 3.29 Å), 3 Y at 3.44 Å and 1 La at 3.44 Å", "Y2": "12 Al (3 at 3.25, 6 at 3.26 and 3 at 3.29 Å) and 4 Y (1 at 3.43 and 3 at 3.44 Å)", "Y3": "12 Al (3 at 3.28, 6 at 3.31 and 3 at 3.33 Å), 3 La at 3.43 Å and 1 Y at 3.43 Å", "Al1": "6 Al (3 at 2.82 and 3 at 2.85 Å), 3 Y at 3.28 Å and 3 La at 3.29 Å [icosahedron]", "Al2": "6 Al (3 at 2.77 and 3 at 2.78 Å) and 6 Y at 3.29 Å [icosahedron]", "Al3": "6 Al at 2.78 to 2.85 Å, 4 Y (1 at 3.25, 2 at 3.26 and 1 at 3.33 Å) and 2 La at 3.31 Å [icosahedron]", "Al4": "6 Al at 2.77 to 2.82 Å, 5 Y (1 at 3.25, 2 at 3.26 and 2 at 3.31 Å) and 1 La at 3.33 Å [icosahedron]"}, "lowest_mixture_of_other_formulas": [{"formula": "YAl2", "space_group": "Fd-3m", "share_of_atoms": 0.75, "formation_energy_eV_per_atom": -0.581, "structure_is_from": "the Materials Project"}, {"formula": "LaAl2", "space_group": "Fd-3m", "share_of_atoms": 0.25, "formation_energy_eV_per_atom": -0.541, "structure_is_from": "the Materials Project"}], "energy_above_that_mixture_meV_per_atom": 15}, "structure": {"cell": {"a": 5.605, "c": 27.489}, "sites": [["La", "3a", 0, 0, 0], ["Y", "3a", 0, 0, 0.125], ["Y", "3a", 0, 0, 0.5003], ["Y", "3a", 0, 0, 0.6251], ["Al", "3a", 0, 0, 0.3121], ["Al", "3a", 0, 0, 0.813], ["Al", "9b", 0.1662, 0.8338, 0.3977], ["Al", "9b", 0.1673, 0.8327, 0.8944]], "relaxed_in": "r²SCAN", "before_relaxation": {"source": "a calculated one from the Alexandria database", "space_group": "R3m", "cell": {"a": 5.606, "c": 27.68}, "sites": [["La", "3a", 0, 0, 0], ["Y", "3a", 0, 0, 0.1249], ["Y", "3a", 0, 0, 0.5006], ["Y", "3a", 0, 0, 0.6246], ["Al", "3a", 0, 0, 0.312], ["Al", "3a", 0, 0, 0.813], ["Al", "9b", 0.1662, 0.8338, 0.3976], ["Al", "9b", 0.1671, 0.8329, 0.8945]]}}, "notes_on_the_results": {"notes": ["The relaxed crystal is itself among the listed phases, one from Alexandria.", "No lower state came from starting with parallel or opposed spins."]}, "run_times": {"relaxation_and_ground_state": ["The learned potential PET-MAD, first guess at the structure, which DFT may not use (12 atoms): 12 s on 4 vCPUs (AMD EPYC).", "r²SCAN single point, 10 runs (12 atoms): from 11 s (196 k-points, light settings) to 30 s (196 k-points, spin-polarised, light settings) on 4 vCPUs (AMD EPYC), summing to 3.4 min.", "r²SCAN single point, 2 runs (24 atoms, spin-polarised, light settings): 14 s (98 k-points) and 19 s (100 k-points) on 16 vCPUs (AMD EPYC).", "r²SCAN relaxation, 2 runs (12 atoms): 6 s (196 k-points, 5 steps) and 8 s (392 k-points, 4 steps) on 16 vCPUs (AMD EPYC).", "r²SCAN single point with band energies (12 atoms, 196 k-points, bands at 98 k-points): 12 s on 16 vCPUs (AMD EPYC).", "Together these used 30 vCPU-minutes."]}}